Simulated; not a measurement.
{"formula": "BaIn2O4", "space_group": "P2_1/c", "property": "Seebeck coefficient against doping and temperature", "of": {"carriers": "electrons"}, "method": {"name": "Boltzmann equation at a constant relaxation time, on HSE06's bands without spin–orbit coupling, as our own script fitted them to its levels and r²SCAN's", "program": "The DFT code and BoltzTraP2 26.3.1", "known_error": "In our only tests with gaps over 1 eV in r²SCAN, on three oxides and TiCoSb, whose gaps reach 2.2 eV, it fell short of all 14 measured coefficients, typically by a third. Those tests were with spin–orbit coupling. Our checks add no k-points between the lines that a note describes, so a value can occasionally be off by several times what they show, above all where many bands cross near an edge, as in a supercell."}, "notes": ["Each mass is that of one parabolic band with as many electrons and the same conductivity or Seebeck coefficient.", "The values without an axis are for grains of all orientations side by side. In so low a symmetry the axes are the conductivity's principal ones, which are found anew at each doping and temperature.", "While one sign of carrier conducts, the coefficient depends on how the relaxation time changes with energy, and not on its length. The second set of values has scattering in proportion to the density of states, which in doped crystals missed measurements by more, nearly always falling short, and sometimes had the wrong sign.", "The highest power factor is sought among the dopings of 10¹⁷ to 10²¹ per cm³ that give the coefficient the carriers' own sign, and leave the Fermi level within 0.5 eV of the gap.", "Doping only moves the Fermi level in the static crystal's bands, which is crude at 10²¹ per cm³. Phonon drag and polarons are left out, and whether the crystal can be so doped or so heated isn't calculated.", "The remaining notes are on the crystal's structure and ground state.", "The gap of an oxide of Zn, Cd, In or tetravalent Sn in r²SCAN is often half the real one."], "caution": "Some of these results are doubtful; see the notes after them.", "structure": {"cell": {"a": 10.424, "b": 5.847, "c": 14.478, "beta": 110.06}, "sites": [["Ba", "4e", 0.0799, 0.2438, 0.4384], ["Ba", "4e", 0.2461, 0.7436, 0.3092], ["In", "4e", 0.0821, 0.2433, 0.1864], ["In", "4e", 0.2729, 0.7496, 0.5701], ["In", "4e", 0.3784, 0.2457, 0.6929], ["In", "4e", 0.4445, 0.2462, 0.4462], ["O", "4e", 0.0089, 0.0175, 0.2677], ["O", "4e", 0.0914, 0.6948, 0.4463], ["O", "4e", 0.1881, 0.0419, 0.6149], ["O", "4e", 0.2155, 0.5069, 0.6543], ["O", "4e", 0.2833, 0.2025, 0.8168], ["O", "4e", 0.367, 0.5755, 0.9803], ["O", "4e", 0.419, 0.0523, 0.065], ["O", "4e", 0.4614, 0.5958, 0.1917]], "relaxed_in": "r²SCAN", "starting_structure": "a calculated one from the Materials Project"}, "values": {"net_doping_per_cm3": [1e+18, 1e+19, 1e+20, 1e+21], "seebeck_coefficient_microvolt_per_K": {"300 K": [-332, -151, -41, null], "600 K": [-423, -231, -80, null], "900 K": [-476, -281, -113, null]}, "seebeck_coefficient_with_scattering_by_density_of_states_microvolt_per_K": {"300 K": [-287, -113, -22, null], "600 K": [-374, -185, -47, null], "900 K": [-425, -232, -71, null]}, "seebeck_coefficient_by_axis_microvolt_per_K": {"best conducting": {"300 K": [-333, -151, -42, null], "600 K": [-423, -232, -81, null], "900 K": [-478, -283, -116, null]}, "second": {"300 K": [-332, -150, -41, null], "600 K": [-422, -230, -79, null], "900 K": [-475, -280, -112, null]}, "third": {"300 K": [-332, -151, -41, null], "600 K": [-422, -231, -78, null], "900 K": [-475, -280, -109, null]}}, "conductivity_over_relaxation_time_1e18_per_ohm_m_s": {"300 K": [0.097, 0.95, 8.6, null], "600 K": [0.093, 0.92, 8.5, null], "900 K": [0.09, 0.89, 8.3, null]}, "conductivity_over_relaxation_time_by_axis_1e18_per_ohm_m_s": {"best conducting": {"300 K": [0.1, 1.0, 9.2, null], "600 K": [0.098, 0.97, 9.1, null], "900 K": [0.095, 0.94, 8.9, null]}, "second": {"300 K": [0.098, 0.96, 8.6, null], "600 K": [0.094, 0.92, 8.4, null], "900 K": [0.09, 0.89, 8.2, null]}, "third": {"300 K": [0.091, 0.9, 8.1, null], "600 K": [0.088, 0.87, 8.0, null], "900 K": [0.085, 0.84, 7.7, null]}}, "fermi_level_above_the_conduction_band_bottom_eV": {"300 K": [-0.03, 0.05, 0.26, null], "600 K": [-0.12, 0.01, 0.25, null], "900 K": [-0.24, -0.05, 0.23, null]}, "conductivity_mass_in_electron_masses": {"300 K": [0.29, 0.3, 0.33, null], "600 K": [0.3, 0.31, 0.33, null], "900 K": [0.31, 0.32, 0.34, null]}, "seebeck_mass_in_electron_masses": {"300 K": [0.28, 0.29, 0.3, null], "600 K": [0.29, 0.29, 0.3, null], "900 K": [0.29, 0.29, 0.3, null]}, "highest_power_factor_over_relaxation_time_1e10_W_per_m_K2_s": {"300 K": 2.2, "600 K": 6.1, "900 K": 11}, "doping_at_that_power_factor_per_cm3": {"300 K": 1e+19, "600 K": 4e+19, "900 K": 7e+19}, "seebeck_coefficient_at_that_power_factor_microvolt_per_K": {"300 K": -128, "600 K": -135, "900 K": -139}, "gap_of_these_bands_eV": 2.71}, "ground_state": {"method": "r²SCAN", "program": "dft", "energy_above_hull_meV_per_atom": 20, "magnetic_order": "none"}, "notes_on_the_results": {"notes": ["The bands are r²SCAN's, corrected by a fit to HSE06's own levels at 34 k-points. Near the edges the fit misses a point that is left out of it by about 3 meV, on average.", "The bands have a gap of 2.71 eV, against a gap of 1.86 eV in r²SCAN.", "These bands leave out spin–orbit coupling, which in so large a cell could need more than the 108 GiB of memory that we gave a run. It would change the coefficient wherever it splits or moves a band's edge. In the DFT code's r²SCAN, the bands have a gap of 1.86 eV with it, and a gap of 1.86 eV without.", "The sums count the calculated bands' states within 1.2 eV of the band edges, with BoltzTraP2's limit on the Fermi function's argument (fd._FD_XMAX) set to 60. For the second set, our script finds the mean squared velocity at each energy in bins of 0.005 meV, on up to eight randomly shifted k-meshes.", "BoltzTraP2 interpolated the bands from 1,050 k-points that symmetry leaves distinct, and misses further points near the edges by about 1 meV. The crystal's lattice planes lie up to 13.6 Å apart, so each k-point near a band edge was put on a line of 16 across the zone, at right angles to those planes. As a check, the sums were repeated with lines of half as many, and with a Fourier series that is smoother from one line to the next, each time with other random shifts. That changes the given tables of Seebeck coefficients and conductivities by 5% or less, with a coefficient's size taken as at least 86 μV/K and at most 500.", "A null Seebeck coefficient at one doping is where the Fermi level would lie over 0.5 eV beyond the gap, which wasn't calculated.", "The remaining notes are on the crystal's structure and ground state.", "The crystal lies 20 meV per atom above another structure of this formula, one from OQMD in space group P2_1/m."]}, "run_times": {"this_property": ["r²SCAN single point with band energies, 6 runs (56 atoms, 12 k-points): from 12 s (bands at 4 k-points) to 44 s (bands at 47 k-points) on 16 vCPUs (AMD EPYC), summing to 3.4 min.", "Gaussian-process model of a hybrid's correction to the bands, 3 runs: 1 to 2 s each on 4 vCPUs (AMD EPYC), summing to 5 s.", "HSE06 single point with band energies, 5 runs (56 atoms, 9 k-points, bands at 6 k-points, light settings): 26 to 42 s each on 32 vCPUs (AMD EPYC), summing to 3.0 min.", "r²SCAN single point with band energies, 14 runs (56 atoms, 12 k-points): from 43 s (bands at 64 k-points) to 9.0 min (bands at 65 k-points) on 16 vCPUs (Intel Xeon), summing to 35 min.", "BoltzTraP2, band interpolation and Boltzmann transport, 3 runs (56 atoms, 40 bands): from 31 s (530 irreducible k-points) to 42 s (1,050 irreducible k-points) on 4 vCPUs (AMD EPYC), summing to 1.8 min.", "Together these used 12 vCPU-hours."]}}